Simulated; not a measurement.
{"formula": "Sr2Mg6Ag3", "space_group": "P-62m", "property": "relaxed structure and formation energy", "method": {"name": "r²SCAN", "program": "dft", "known_error": "On alloys and other crystals with few anions or none in our tests, it missed measured formation enthalpies by 0.05 eV per atom and volumes by 1.5% on average. Its competing phases and elements may have used any of our builds. Put on one zero, their energies agreed within 0.13 meV per atom in nine of ten, but about one magnetic run in fifty ended in another state."}, "notes": ["A learned potential took the relaxation's first steps, and DFT finished it. No distortion of lower symmetry was looked for, except any that an order of spins or orbitals brings, so the crystal may be unstable against one.", "The hull is built from a list of measured and predicted phases of these elements, in the same method. Most of those were relaxed by a learned potential and then loosely by DFT, which in a few left the potential's cell as it was.", "In our tests the cohesive energies of 22 transition metals missed by 0.4 eV per atom on average, and a compound carries its elements' errors in proportion.", "The states at the Fermi level are averaged over about 0.1 eV.", "A label such as Mg1 counts that element's sites, in the structure's order.", "The formation energy is relative to fcc Sr (ferromagnetic in r²SCAN, unlike the real metal; the moments lower that metal by about 8 meV per Sr atom), hcp Mg and fcc Ag.", "Our list of phases has no other structure of this formula, so none was compared."], "values": {"formation_energy_eV_per_atom": -0.108, "energy_above_hull_meV_per_atom": 93, "cohesive_energy_eV_per_atom": 2.15, "band_gap_eV": 0.0, "states_at_fermi_level_per_eV_per_atom": 0.55, "unenhanced_sommerfeld_coefficient_mJ_per_K2_per_mol_of_atoms": 1.29, "density_g_per_cm3": 3.72, "volume_Å3_per_atom": 26.16, "magnetic_order": "none", "dimensions_of_bonding": 3, "is_polar": false, "nearest_neighbours_Å": {"Mg–Ag": 2.75, "Sr–Ag": 3.5}, "neighbours": {"Sr": "6 Ag at 3.50 Å and 9 Mg (3 at 3.54 and 6 at 3.82 Å)", "Mg1": "2 Ag at 2.75 Å, 6 Mg (2 at 3.02 and 4 at 3.15 Å) and 2 Sr at 3.54 Å", "Mg2": "3 Ag (1 at 2.82 and 2 at 2.96 Å), 4 Mg at 3.15 Å and 4 Sr at 3.82 Å", "Ag": "5 Mg (2 at 2.75, 1 at 2.82 and 2 at 2.96 Å) and 4 Sr at 3.50 Å"}, "lowest_mixture_of_other_formulas": [{"formula": "SrMg4Ag2", "space_group": "P4_2/mnm", "share_of_atoms": 0.636, "formation_energy_eV_per_atom": -0.2, "structure_is_from": "Alexandria"}, {"formula": "SrMg2Ag", "space_group": "Cmcm", "share_of_atoms": 0.364, "formation_energy_eV_per_atom": -0.201, "structure_is_from": "OQMD"}], "energy_above_that_mixture_meV_per_atom": 93}, "structure": {"cell": {"a": 8.561, "c": 4.535}, "sites": [["Sr", "2c", "1/3", "2/3", 0], ["Mg", "3f", 0.2035, 0, 0], ["Mg", "3g", 0.7141, 0, 0.5], ["Ag", "3g", 0.3843, 0, 0.5]], "relaxed_in": "r²SCAN", "before_relaxation": {"source": "a calculated one from the Alexandria database", "space_group": "P-62m", "cell": {"a": 8.608, "c": 4.54}, "sites": [["Sr", "2c", "1/3", "2/3", 0], ["Mg", "3f", 0.2025, 0, 0], ["Mg", "3g", 0.7178, 0, 0.5], ["Ag", "3g", 0.3872, 0, 0.5]]}}, "notes_on_the_results": {"notes": ["No moments survive from a start with parallel spins."]}, "run_times": {"relaxation_and_ground_state": ["The learned potential PET-MAD, first guess at the structure, which DFT may not use (11 atoms): 18 s on 4 vCPUs (AMD EPYC).", "r²SCAN single point, 4 runs (11 atoms): from 18 s (128 k-points, light settings) to 44 s (432 k-points) on 4 vCPUs (Intel Xeon), summing to 2.0 min.", "r²SCAN relaxation, 2 runs (11 atoms): 13 s (225 k-points, 8 steps) and 19 s (432 k-points, 7 steps) on 16 vCPUs (AMD EPYC).", "r²SCAN single point with band energies (11 atoms, 225 k-points, bands at 98 k-points): 10 s on 16 vCPUs (AMD EPYC).", "Together these used 21 vCPU-minutes."]}}